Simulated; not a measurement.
{"formula": "NaBeInCl4", "space_group": "P2_1/m", "property": "relaxed structure and formation energy", "method": {"name": "r²SCAN+rVV10", "program": "dft"}, "notes": ["A learned potential took the relaxation's first steps, and DFT finished it. No distortion of lower symmetry was looked for, except any that an order of spins or orbitals brings, so the crystal may be unstable against one.", "The hull is built from a list of measured and predicted phases of these elements, in the same method. Most of those were relaxed by a learned potential and then loosely by DFT, which in a few left the potential's cell as it was.", "A label such as Cl1 counts that element's sites, in the structure's order.", "The formation energy is relative to bcc Na, hcp Be, fcc In and Cl₂ molecules.", "Our list of phases has no other structure of this formula, so none was compared.", "The gap of a halide in r²SCAN+rVV10 is typically 25 to 35% too narrow, by our tests."], "values": {"formation_energy_eV_per_atom": -1.637, "energy_above_hull_meV_per_atom": 10, "cohesive_energy_eV_per_atom": 3.48, "band_gap_eV": 3.88, "gap_is_direct": false, "least_direct_gap_eV": 4.27, "density_g_per_cm3": 2.88, "volume_Å3_per_atom": 23.76, "magnetic_order": "none", "dimensions_of_bonding": 3, "is_polar": false, "nearest_neighbours_Å": {"Be–Cl": 2.02, "Na–Cl": 2.75, "In–Cl": 3.06}, "neighbours": {"Na": "8 Cl (6 at 2.75 to 2.88 and 2 at 3.51 Å) and 2 Be at 3.26 and 3.36 Å [1 more Cl at 3.74 Å]", "Be": "4 Cl (2 at 2.02 and 2 at 2.03 Å) [BeCl₄ tetrahedron]", "In": "8 Cl at 3.06 to 3.41 Å [1 more Cl at 3.94 Å]", "Cl1": "1 Be at 2.02 Å, 3 Na (1 at 2.75 and 2 at 3.51 Å) and 1 In at 3.06 Å", "Cl2": "1 Be at 2.02 Å, 1 Na at 2.83 Å and 3 In (1 at 3.40 and 2 at 3.41 Å)", "Cl3": "1 Be at 2.03 Å, 2 Na at 2.88 Å and 2 In at 3.20 and 3.33 Å"}, "shortest_distances_of_other_pairs_Å": {"Be–In": 3.67}, "lowest_mixture_of_other_formulas": [{"formula": "BeIn2Cl4", "space_group": "P2_1/m", "share_of_atoms": 0.5, "formation_energy_eV_per_atom": -1.322, "structure_is_from": "our own calculations"}, {"formula": "Na2BeCl4", "space_group": "Pnma", "share_of_atoms": 0.5, "formation_energy_eV_per_atom": -1.972, "structure_is_from": "the Materials Project"}], "energy_above_that_mixture_meV_per_atom": 10}, "structure": {"cell": {"a": 6.253, "b": 6.638, "c": 8.506, "beta": 109.62}, "sites": [["Na", "2e", 0.224, 0.25, 0.051], ["Be", "2e", 0.7945, 0.25, 0.1864], ["In", "2e", 0.2723, 0.25, 0.582], ["Cl", "2e", 0.5934, 0.25, 0.9444], ["Cl", "2e", 0.6123, 0.25, 0.3426], ["Cl", "4f", -0.0014, 0.5055, 0.7706]], "relaxed_in": "r²SCAN+rVV10", "before_relaxation": {"source": "a calculated one from the Alexandria database", "space_group": "P2_1/m", "cell": {"a": 6.569, "b": 6.832, "c": 8.541, "beta": 108.16}, "sites": [["Na", "2e", 0.2285, 0.25, 0.0543], ["Be", "2e", 0.7806, 0.25, 0.1825], ["In", "2e", 0.2703, 0.25, 0.585], ["Cl", "2e", 0.5927, 0.25, 0.9439], ["Cl", "2e", 0.6005, 0.25, 0.3373], ["Cl", "4f", 0.0211, 0.5119, 0.775]]}}, "notes_on_the_results": {"notes": ["Through its 8 Cl, Na shares faces with 2 In, edges with 4 Na, 4 Be and 2 In, and corners with 2 Na and 4 In. Through its 4 Cl, Be shares edges with 4 Na and 3 In, and corners with 2 In. Through its 8 Cl, In shares faces with 2 Na, edges with 2 Na, 3 Be and 4 In, and corners with 4 Na, 2 Be and 2 In.", "No moments survive from a start with parallel spins.", "The band gap is indirect, from a point near k = (0, 0.42, 0.5) to Γ. The least direct gap lies at a point near k = (0.43, 0.45, 0.04). Here k is in the reciprocal axes of the conventional cell."], "on_the_method": {"known_error": "On compounds with a large volume per atom in our tests, it missed measured formation enthalpies by 0.06 eV per atom and volumes by 1.7% on average. Its competing phases and elements may have used any of our builds. Put on one zero, their energies agreed within 0.13 meV per atom in nine of ten, but about one magnetic run in fifty ended in another state."}}, "run_times": {"relaxation_and_ground_state": ["The learned potential PET-MAD, first guess at the structure, which DFT may not use (14 atoms): 15 s on 4 vCPUs (AMD EPYC).", "r²SCAN+rVV10 single point (14 atoms, 24 k-points, spin-polarised): 32 s on 4 vCPUs (Intel Xeon).", "r²SCAN+rVV10 relaxation, 2 runs (14 atoms): 16 s (120 k-points, 2 steps) and 27 s (24 k-points, 8 steps) on 16 vCPUs (Intel Xeon).", "r²SCAN+rVV10 single point with band energies, 3 runs (14 atoms, 30 k-points): from 8 s (bands at 40 k-points) to 13 s (bands at 76 k-points) on 16 vCPUs (Intel Xeon), summing to 33 s.", "r²SCAN+rVV10 single point with band energies (14 atoms, 30 k-points, bands at 15 k-points): 36 s on 4 vCPUs (Intel Xeon).", "Together these used 26 vCPU-minutes."]}}